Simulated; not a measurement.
{"formula": "C8H9BrO2", "space_group": "Pnma", "property": "orbital make-up of the electronic states", "method": {"name": "r²SCAN+rVV10, with Löwdin's projections of the states", "program": "our DFT code", "known_error": "In our tests on 61 crystals, our DFT code and VASP agreed within 0.05 eV on a centre and 1 point on a share nine times in ten, but another choice of orbitals often changes a share by 10 to 60% of itself, and typically moves a centre by 0.1 eV, or by 0.3 for an early metal's d and 0.7 for a metal's p."}, "notes": ["Our DFT code projects the states on free atoms' orbitals, made orthogonal by Löwdin's method, and our own script averages over energy, so counts and shares are approximate.", "A shell's centre is the mean energy of the middle 80% of its filled states, over all its element's atoms, and its marks are the means around their 10% and 90% points. Its count includes its share of the bonds, so a formally empty shell has one too.", "What a shell has below the lowest energy that is counted, as in the 2s bands of N, O and F, is left out, so its count can be short.", "Energies are from the valence-band top, and states are counted down to −12 eV. A shell may have gaps between its marks, so its centre is a mean and needn't be a level. Weight in a distant band can pull a mark far out, and the centre too.", "The shares of the highest filled and the lowest empty state are means over any states that are degenerate with them. Those within 0.3 eV can differ, since a flatter band nearby can outweigh that state.", "The rest of the states lies in shells that aren't named, such as most elements' outer s, or in no orbital, as between the atoms.", "These states are calculated without spin–orbit coupling, which would split Br 4p.", "The remaining notes are on the crystal's structure and ground state.", "In a crystal of molecules, the gap in r²SCAN+rVV10 was typically 35 to 45% narrower than by G₀W₀ in our tests."], "values": {"filled_shells": {"C 2p": {"electrons_per_atom": 2.7, "centre_eV": -5.39, "lower_mark_eV": -9.1, "upper_mark_eV": -1.3}, "H 1s": {"electrons_per_atom": 0.6, "centre_eV": -5.74, "lower_mark_eV": -9.1, "upper_mark_eV": -3.2}, "O 2p": {"electrons_per_atom": 4.1, "centre_eV": -4.87, "lower_mark_eV": -8.4, "upper_mark_eV": -1.3}, "Br 4p": {"electrons_per_atom": 5.0, "centre_eV": -2.85, "lower_mark_eV": -5.9, "upper_mark_eV": -1.5}}, "shares_within_0.3_eV_of_the_valence_band_top_percent": {"C 2p": 68, "O 2p": 27, "H 1s": 3, "Br 4p": 1, "the rest": 1}, "shares_within_0.3_eV_of_the_conduction_band_bottom_percent": {"C 2p": 72, "Br 4p": 8, "O 2p": 3, "H 1s": 2, "the rest": 14}, "shares_of_the_highest_filled_state_percent": {"C 2p": 68, "O 2p": 28, "H 1s": 3, "the rest": 1}, "shares_of_the_lowest_empty_state_percent": {"C 2p": 73, "Br 4p": 9, "O 2p": 3, "H 1s": 1, "the rest": 14}}, "structure": {"cell": {"a": 11.79, "b": 13.254, "c": 4.992}, "sites": [["C", "4c", 0.0651, 0.25, 0.1134], ["C", "4c", 0.4041, 0.25, 0.7915], ["C", "8d", 0.0266, 0.1583, 0.0181], ["C", "8d", 0.0545, 0.6596, 0.1862], ["C", "8d", 0.1704, 0.5615, 0.4796], ["H", "4c", 0.3435, 0.25, 0.954], ["H", "8d", 0.056, 0.0867, 0.0958], ["H", "8d", 0.1373, 0.5944, 0.6643], ["H", "8d", 0.1865, 0.0186, 0.5084], ["H", "8d", 0.249, 0.5998, 0.4225], ["O", "8d", 0.0885, 0.5672, 0.2701], ["Br", "4c", 0.1784, 0.25, 0.3869]], "relaxed_in": "r²SCAN+rVV10", "starting_structure": "a measured one from the Crystallography Open Database"}, "ground_state": {"method": "r²SCAN+rVV10", "program": "our DFT code", "energy_above_hull_meV_per_atom": 241, "magnetic_order": "none"}, "run_times": {"this_property": ["Our DFT code, r²SCAN+rVV10 single point with density of states (80 atoms, 45 k-points, 275-point k-mesh for the density of states): 3.7 min on 16 vCPUs (Intel Xeon)."]}}